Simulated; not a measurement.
{"formula": "RbK2Pb2F7", "space_group": "C2/m", "property": "refractive index and optical absorption", "method": {"name": "r²SCAN with spin–orbit coupling, by independent particles, with the shift that would give HSE06's gap without the coupling, and without excitons, local fields or phonons", "program": "dft", "known_error": "In our tests it missed 15 measured gaps of compounds of Tl, Pb or Bi by 0.4 eV on average, mostly too low, and eight refractive indices were 4% too high."}, "notes": ["Each transition is smeared by 0.1 eV, which limits how well an onset is placed.", "In our tests on five halides of Tl or Pb, HSE06's gap with the coupling was 0.4 to 1.0 eV narrower than the measured one.", "The remaining notes are on the crystal's structure and ground state.", "Without spin–orbit coupling, the gap in r²SCAN of a halide of Tl or Pb is typically about 10% too narrow.", "With spin–orbit coupling a gap in r²SCAN is usually too narrow, so it needn't be nearer the real one than the gap without."], "structure": {"cell": {"a": 5.799, "b": 7.34, "c": 12.19, "beta": 103.31}, "sites": [["Rb", "2a", 0, 0, 0], ["K", "4i", 0.1766, 0, 0.3805], ["Pb", "4i", 0.4101, 0, 0.7932], ["F", "2b", 0, 0.5, 0], ["F", "4i", 0.2793, 0, 0.5943], ["F", "8j", 0.0911, 0.1843, 0.7947]], "relaxed_in": "r²SCAN", "starting_structure": "a calculated one from the Alexandria database"}, "values": {"refractive_index_at_long_wavelengths": 1.6, "electronic_permittivity": 2.55, "refractive_index_at_589_nm": 1.62, "refractive_index_at_589_nm_by_polarisation": {"at 4° from a": 1.62, "along b": 1.62, "nearly perpendicular to the ab plane": 1.63}, "birefringence_at_long_wavelengths": 0.014, "birefringence_at_589_nm": 0.017, "abbe_number": 29, "onset_of_direct_absorption_at_1_per_μm_eV": 4.83, "onset_above_band_gap_eV": 0.15, "onset_of_direct_absorption_at_10_per_μm_eV": 4.9, "direct_absorption_at_589_nm_per_μm": 0, "efficiency_of_an_ideal_solar_cell_0.5_μm_thick_by_direct_absorption_percent": 0.0}, "ground_state": {"method": "r²SCAN", "program": "dft", "energy_above_hull_meV_per_atom": 67, "magnetic_order": "none"}, "notes_on_the_results": {"notes": ["Every transition is moved up by 0.78 eV, which without the coupling would make the least direct gap 5.70 eV, as in HSE06. The coupling narrows r²SCAN's least direct gap by 0.87 eV, to 4.05 eV, which the shift makes 4.83 eV. It narrows r²SCAN's band gap by 0.34 eV, and the same change turns the 5.01 eV in HSE06 into 4.67 eV.", "Up to 12 eV, the mean ε₂, smoothed by 0.1 eV, has peaks of 2.4 at 6.2 eV, 2.2 at 7.7 eV and 1.6 at 9.1 eV.", "Without the coupling, by the same functional and shift, absorption would reach 1 per μm at 5.70 eV, which is 0.69 eV above its band gap of 5.01 eV; the index at 589 nm would be 1.60; the Abbe number would be 33.9; a film's efficiency would be 0.0%."]}, "run_times": {"this_property": ["r²SCAN single point (12 atoms, 45 k-points): 14 s on 4 vCPUs (Intel Xeon).", "HSE06 single point with band energies (12 atoms, 30 k-points, bands at 7 k-points): 8 s on 16 vCPUs (AMD EPYC).", "r²SCAN+SOC single point with band energies (12 atoms, 45 k-points, with a search for the band edges over many further k-points): 60 s on 16 vCPUs (Intel Xeon).", "r²SCAN+SOC single point with independent-particle optics (12 atoms, 75 k-points, 2,025-point k-mesh for the optics, 202 bands): 20 min on 16 vCPUs (Intel Xeon).", "r²SCAN single point with independent-particle optics (12 atoms, 75 k-points, 2,025-point k-mesh for the optics, 101 bands): 89 s on 16 vCPUs (Intel Xeon).", "r²SCAN single point with independent-particle optics (12 atoms, 75 k-points, 101 bands, k·p interpolation between the k-points): 58 s on 4 vCPUs (Intel Xeon).", "Together these used 6.0 vCPU-hours."]}}